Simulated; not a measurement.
{"material": "Zn₀.₉₃₇₅Mg₀.₀₆₂₅Se/Ge on GaAs(110)", "family": "junctions between semiconductors of different families", "design": {"substrate": "GaAs", "face": "110", "first": "Zn0.9375Mg0.0625Se", "second": "Ge"}, "junction": "Zn₀.₉₃₇₅Mg₀.₀₆₂₅Se/Ge on GaAs(110)", "substrate": "GaAs", "face": "110", "method": "VASP. Each layer is strained to the substrate's lattice and relaxed in r²SCAN+rVV10. Its band edges are HSE06's, plus the shift that spin–orbit coupling gives the valence edge in r²SCAN. A superlattice of the two, relaxed in r²SCAN, lines them up. An alloy's conduction edge is the centre of its lowest unfolded valley. Its valence edge comes from the centre of its cell's three top levels, split again by the standard three-band formula, with its parents' calculated splitting under this strain and the cell's own strength of spin–orbit coupling.", "check_against_measurements": {"summary": "Against 14 measured junctions between families, the barrier for holes missed by 0.38 eV on average and by up to 0.75. Ten have germanium or its tin alloy as one side, six of them from one laboratory, and all ten steps came out too large in size. Only two join a III–V to a II–VI, and both came out about 0.2 eV too small. The other two, with silicon and copper chloride, came out 0.6 eV too small, and silicon-rich layers were left out of these rules after that was seen. Ten were measured on (001), where the offset depends on the interface's make-up, and all were calculated on (110). Barriers for electrons missed by 0.34 on average, their changes were no better than predicting none, and the gaps weren't scored.", "properties": {"barrier for holes": {"bar": "missed, with values 0.38 eV off on average against a bar of 0.34, though its error in a change is 0.17 where predicting no change has 0.49", "least_change_taken_as_resolved": "0.65 eV"}}, "failed": {"barrier for electrons": "an error in a change of 0.34 eV, against a bar of 0.17 and 0.33 for predicting no change"}}, "limits": "The atoms are at rest and the interfaces abrupt. Each layer is taken as coherent and uniform, whether or not it could be grown so. This method's gaps are mostly too small, by up to about 0.3 eV in cubic III–V compounds, 0.5 in cubic II–VI ones and 0.9 in ZnO, so it can close a narrow gap that is really open. Real interfaces between families mix and dope each other, which is left out. Against the centre of the top levels in cells of 256 atoms, in r²SCAN without spin–orbit coupling, an alloy's valence edge was mostly within 0.04 eV, but up to 0.12 too low in alloys of very unlike anions, whose highest, partly localised level lay up to 0.18 above it. The small cell also mixes the valleys, so the conduction edge can lie 0.3 eV above the cell's lowest level, and is then uncertain by about 0.1.", "definition": "A barrier is the step in energy that a carrier meets in passing from the first layer into the second, as the mean of the superlattice's two interfaces. For electrons it is the second layer's conduction edge less the first's, and for holes the first layer's valence edge less the second's.", "barriers_eV": {"HSE06": {"electrons": -0.049, "holes": -1.637}, "HSE06 with spin–orbit coupling": {"electrons": -0.049, "holes": -1.613}}, "alignment_as_calculated": "of type I, with both carriers in the second layer, though its smaller barrier is near enough to zero for the method's error to change the type", "first_layer": {"material": "Zn0.9375Mg0.0625Se", "cell": "one special quasirandom structure of 32 atoms", "unstrained_a_by_Vegards_law_A": 5.665, "mean_strain_in_plane_percent": -0.25, "strain_along_growth_axis_percent": 0.2, "mean_tensile_stress_in_plane_GPa": -0.3, "mean_bond_lengths_A": {"Mg–Se": 2.527, "Zn–Se": 2.446}, "band_gap_eV": {"HSE06": 2.493, "HSE06 with spin–orbit coupling": 2.373}, "HSE06_valleys_above_conduction_edge_eV": {"Γ": [0.0], "L": [1.23, 1.23, 1.2, 1.2], "X": [1.34, 1.34, 1.33], "Δ": [1.47, 1.47, 1.45]}, "splitting_of_top_two_valence_bands_from_its_parents_under_this_strain_eV": 0.017, "small_cells_own_highest_level_above_the_valence_edge_eV": -0.0, "structure_before_relaxing": {"cell_A": [[7.992, 0.0, 0.0], [0.0, 11.302, 0.0], [0.0, 0.0, 8.023]], "symbols": ["Zn", "Se", "Zn", "Se", "Zn", "Se", "Zn", "Se", "Zn", "Se", "Zn", "Se", "Zn", "Se", "Zn", "Se", "Zn", "Se", "Zn", "Se", "Zn", "Se", "Zn", "Se", "Zn", "Se", "Zn", "Se", "Zn", "Se", "Mg", "Se"], "positions_A": [[0.0, 0.0, 1.003], [0.0, 1.413, 3.009], [1.998, 2.826, 3.009], [1.998, 4.238, 1.003], [0.0, 0.0, 5.015], [0.0, 1.413, 7.02], [1.998, 2.826, 7.02], [1.998, 4.238, 5.015], [0.0, 5.651, 1.003], [0.0, 7.064, 3.009], [1.998, 8.476, 3.009], [1.998, 9.889, 1.003], [0.0, 5.651, 5.015], [0.0, 7.064, 7.02], [1.998, 8.476, 7.02], [1.998, 9.889, 5.015], [3.996, 0.0, 1.003], [3.996, 1.413, 3.009], [5.994, 2.826, 3.009], [5.994, 4.238, 1.003], [3.996, 0.0, 5.015], [3.996, 1.413, 7.02], [5.994, 2.826, 7.02], [5.994, 4.238, 5.015], [3.996, 5.651, 1.003], [3.996, 7.064, 3.009], [5.994, 8.476, 3.009], [5.994, 9.889, 1.003], [3.996, 5.651, 5.015], [3.996, 7.064, 7.02], [5.994, 8.476, 7.02], [5.994, 9.889, 5.015]]}, "structure_after_relaxing": {"cell_A": [[7.992, 0.0, 0.0], [0.0, 11.302, 0.0], [0.0, 0.0, 8.028]], "symbols": ["Zn", "Se", "Zn", "Se", "Zn", "Se", "Zn", "Se", "Zn", "Se", "Zn", "Se", "Zn", "Se", "Zn", "Se", "Zn", "Se", "Zn", "Se", "Zn", "Se", "Zn", "Se", "Zn", "Se", "Zn", "Se", "Zn", "Se", "Mg", "Se"], "positions_A": [[0.018, 0.02, 1.013], [0.009, 1.428, 3.01], [1.998, 2.828, 3.01], [1.998, 4.218, 1.009], [0.018, 0.02, 5.007], [0.002, 1.411, 7.024], [1.998, 2.825, 7.024], [1.998, 4.218, 5.012], [0.013, 5.635, 1.012], [-0.001, 7.058, 3.01], [1.998, 8.474, 3.01], [1.998, 9.884, 1.003], [0.013, 5.635, 5.009], [0.05, 7.011, 7.024], [1.998, 8.471, 7.024], [1.998, 9.884, 5.018], [3.978, 0.02, 1.013], [3.987, 1.428, 3.01], [5.994, 2.828, 3.01], [5.994, 4.234, 1.004], [3.978, 0.02, 5.007], [3.994, 1.411, 7.024], [5.994, 2.826, 7.024], [5.994, 4.234, 5.017], [3.983, 5.635, 1.012], [3.997, 7.058, 3.01], [5.994, 8.48, 3.01], [5.994, 9.947, 1.063], [3.983, 5.635, 5.009], [3.946, 7.011, 7.024], [5.994, 8.495, 7.024], [5.994, 9.947, 4.958]]}}, "second_layer": {"material": "Ge", "cell": "four atoms", "unstrained_a_by_Vegards_law_A": 5.65, "mean_strain_in_plane_percent": 0.02, "strain_along_growth_axis_percent": 0.04, "mean_tensile_stress_in_plane_GPa": -0.0, "mean_bond_lengths_A": {"Ge–Ge": 2.447}, "band_gap_eV": {"HSE06": 0.806, "HSE06 with spin–orbit coupling": 0.711}, "HSE06_valleys_above_conduction_edge_eV": {"L": [0.0, 0.0, -0.0, -0.0], "Γ": [0.08], "Δ": [0.24, 0.24, 0.24], "X": [0.44, 0.44, 0.44]}, "r2SCAN_splitting_of_top_two_valence_bands_eV": 0.002, "structure_before_relaxing": {"cell_A": [[3.996, 0.0, 0.0], [0.0, 5.651, 0.0], [0.0, 0.0, 3.995]], "symbols": ["Ge", "Ge", "Ge", "Ge"], "positions_A": [[0.0, 0.0, 0.999], [0.0, 1.413, 2.996], [1.998, 2.826, 2.996], [1.998, 4.238, 0.999]]}, "structure_after_relaxing": {"cell_A": [[3.996, 0.0, 0.0], [0.0, 5.651, 0.0], [0.0, 0.0, 3.997]], "symbols": ["Ge", "Ge", "Ge", "Ge"], "positions_A": [[0.0, 0.0, 0.999], [-0.0, 1.413, 2.998], [1.998, 2.826, 2.998], [1.998, 4.238, 0.999]]}}, "superlattice_before_relaxing": {"cell_A": [[7.992, 0.0, 0.0], [0.0, 11.302, 0.0], [0.0, 0.0, 32.043]], "symbols": ["Zn", "Se", "Zn", "Se", "Zn", "Se", "Zn", "Se", "Zn", "Se", "Zn", "Se", "Zn", "Se", "Zn", "Se", "Zn", "Se", "Zn", "Se", "Zn", "Se", "Zn", "Se", "Zn", "Se", "Zn", "Se", "Zn", "Se", "Mg", "Se", "Zn", "Se", "Zn", "Se", "Zn", "Se", "Zn", "Se", "Zn", "Se", "Zn", "Se", "Zn", "Se", "Zn", "Se", "Zn", "Se", "Zn", "Se", "Zn", "Se", "Zn", "Se", "Zn", "Se", "Zn", "Se", "Zn", "Se", "Mg", "Se", "Ge", "Ge", "Ge", "Ge", "Ge", "Ge", "Ge", "Ge", "Ge", "Ge", "Ge", "Ge", "Ge", "Ge", "Ge", "Ge", "Ge", "Ge", "Ge", "Ge", "Ge", "Ge", "Ge", "Ge", "Ge", "Ge", "Ge", "Ge", "Ge", "Ge", "Ge", "Ge", "Ge", "Ge", "Ge", "Ge", "Ge", "Ge", "Ge", "Ge", "Ge", "Ge", "Ge", "Ge", "Ge", "Ge", "Ge", "Ge", "Ge", "Ge", "Ge", "Ge", "Ge", "Ge", "Ge", "Ge", "Ge", "Ge", "Ge", "Ge", "Ge", "Ge", "Ge", "Ge"], "positions_A": [[0.018, 0.02, 1.013], [0.009, 1.428, 3.01], [1.998, 2.828, 3.01], [1.998, 4.218, 1.009], [0.018, 0.02, 5.007], [0.002, 1.411, 7.024], [1.998, 2.825, 7.024], [1.998, 4.218, 5.012], [0.013, 5.635, 1.012], [7.991, 7.058, 3.01], [1.998, 8.474, 3.01], [1.998, 9.884, 1.003], [0.013, 5.635, 5.009], [0.05, 7.011, 7.024], [1.998, 8.471, 7.024], [1.998, 9.884, 5.018], [3.978, 0.02, 1.013], [3.987, 1.428, 3.01], [5.994, 2.828, 3.01], [5.994, 4.234, 1.004], [3.978, 0.02, 5.007], [3.994, 1.411, 7.024], [5.994, 2.826, 7.024], [5.994, 4.234, 5.017], [3.983, 5.635, 1.012], [3.997, 7.058, 3.01], [5.994, 8.48, 3.01], [5.994, 9.947, 1.063], [3.983, 5.635, 5.009], [3.946, 7.011, 7.024], [5.994, 8.495, 7.024], [5.994, 9.947, 4.958], [0.018, 0.02, 9.041], [0.009, 1.428, 11.038], [1.998, 2.828, 11.038], [1.998, 4.218, 9.037], [0.018, 0.02, 13.035], [0.002, 1.411, 15.052], [1.998, 2.825, 15.052], [1.998, 4.218, 13.039], [0.013, 5.635, 9.04], [7.991, 7.058, 11.038], [1.998, 8.474, 11.038], [1.998, 9.884, 9.03], [0.013, 5.635, 13.037], [0.05, 7.011, 15.052], [1.998, 8.471, 15.052], [1.998, 9.884, 13.046], [3.978, 0.02, 9.041], [3.987, 1.428, 11.038], [5.994, 2.828, 11.038], [5.994, 4.234, 9.032], [3.978, 0.02, 13.035], [3.994, 1.411, 15.052], [5.994, 2.826, 15.052], [5.994, 4.234, 13.044], [3.983, 5.635, 9.04], [3.997, 7.058, 11.038], [5.994, 8.48, 11.038], [5.994, 9.947, 9.091], [3.983, 5.635, 13.037], [3.946, 7.011, 15.052], [5.994, 8.495, 15.052], [5.994, 9.947, 12.985], [0.0, 0.0, 17.055], [0.0, 1.413, 19.053], [1.998, 2.826, 19.053], [1.998, 4.238, 17.055], [0.0, 0.0, 21.052], [0.0, 1.413, 23.05], [1.998, 2.826, 23.05], [1.998, 4.238, 21.052], [0.0, 0.0, 25.048], [0.0, 1.413, 27.047], [1.998, 2.826, 27.047], [1.998, 4.238, 25.048], [0.0, 0.0, 29.045], [0.0, 1.413, 31.044], [1.998, 2.826, 31.044], [1.998, 4.238, 29.045], [0.0, 5.651, 17.055], [0.0, 7.064, 19.053], [1.998, 8.477, 19.053], [1.998, 9.889, 17.055], [0.0, 5.651, 21.052], [0.0, 7.064, 23.05], [1.998, 8.477, 23.05], [1.998, 9.889, 21.052], [0.0, 5.651, 25.048], [0.0, 7.064, 27.047], [1.998, 8.477, 27.047], [1.998, 9.889, 25.048], [0.0, 5.651, 29.045], [0.0, 7.064, 31.044], [1.998, 8.477, 31.044], [1.998, 9.889, 29.045], [3.996, 0.0, 17.055], [3.996, 1.413, 19.053], [5.994, 2.826, 19.053], [5.994, 4.238, 17.055], [3.996, 0.0, 21.052], [3.996, 1.413, 23.05], [5.994, 2.826, 23.05], [5.994, 4.238, 21.052], [3.996, 0.0, 25.048], [3.996, 1.413, 27.047], [5.994, 2.826, 27.047], [5.994, 4.238, 25.048], [3.996, 0.0, 29.045], [3.996, 1.413, 31.044], [5.994, 2.826, 31.044], [5.994, 4.238, 29.045], [3.996, 5.651, 17.055], [3.996, 7.064, 19.053], [5.994, 8.477, 19.053], [5.994, 9.889, 17.055], [3.996, 5.651, 21.052], [3.996, 7.064, 23.05], [5.994, 8.477, 23.05], [5.994, 9.889, 21.052], [3.996, 5.651, 25.048], [3.996, 7.064, 27.047], [5.994, 8.477, 27.047], [5.994, 9.889, 25.048], [3.996, 5.651, 29.045], [3.996, 7.064, 31.044], [5.994, 8.477, 31.044], [5.994, 9.889, 29.045]]}, "superlattice_after_relaxing": {"cell_A": [[7.992, 0.0, 0.0], [0.0, 11.302, 0.0], [0.0, 0.0, 32.043]], "symbols": ["Zn", "Se", "Zn", "Se", "Zn", "Se", "Zn", "Se", "Zn", "Se", "Zn", "Se", "Zn", "Se", "Zn", "Se", "Zn", "Se", "Zn", "Se", "Zn", "Se", "Zn", "Se", "Zn", "Se", "Zn", "Se", "Zn", "Se", "Mg", "Se", "Zn", "Se", "Zn", "Se", "Zn", "Se", "Zn", "Se", "Zn", "Se", "Zn", "Se", "Zn", "Se", "Zn", "Se", "Zn", "Se", "Zn", "Se", "Zn", "Se", "Zn", "Se", "Zn", "Se", "Zn", "Se", "Zn", "Se", "Mg", "Se", "Ge", "Ge", "Ge", "Ge", "Ge", "Ge", "Ge", "Ge", "Ge", "Ge", "Ge", "Ge", "Ge", "Ge", "Ge", "Ge", "Ge", "Ge", "Ge", "Ge", "Ge", "Ge", "Ge", "Ge", "Ge", "Ge", "Ge", "Ge", "Ge", "Ge", "Ge", "Ge", "Ge", "Ge", "Ge", "Ge", "Ge", "Ge", "Ge", "Ge", "Ge", "Ge", "Ge", "Ge", "Ge", "Ge", "Ge", "Ge", "Ge", "Ge", "Ge", "Ge", "Ge", "Ge", "Ge", "Ge", "Ge", "Ge", "Ge", "Ge", "Ge", "Ge", "Ge", "Ge"], "positions_A": [[0.001, -0.024, 0.943], [0.003, 1.272, 3.031], [1.997, 2.663, 2.995], [1.997, 4.155, 1.027], [0.016, -0.125, 5.019], [-0.0, 1.264, 7.032], [1.998, 2.673, 7.008], [1.997, 4.063, 4.994], [-0.001, 5.636, 0.947], [7.991, 6.909, 3.052], [1.997, 8.31, 3.021], [1.997, 9.793, 1.039], [0.014, 5.479, 5.026], [0.05, 6.862, 7.033], [1.998, 8.322, 7.01], [1.998, 9.742, 5.012], [3.993, -0.024, 0.943], [3.991, 1.272, 3.031], [5.993, 2.664, 3.014], [5.993, 4.15, 1.036], [3.979, -0.125, 5.019], [3.996, 1.264, 7.032], [5.994, 2.679, 7.011], [5.993, 4.086, 5.008], [3.995, 5.636, 0.946], [3.995, 6.909, 3.052], [5.993, 8.311, 2.992], [5.993, 9.795, 1.019], [3.981, 5.479, 5.026], [3.946, 6.862, 7.033], [5.994, 8.335, 6.984], [5.993, 9.801, 4.925], [0.013, -0.131, 9.042], [0.005, 1.279, 11.036], [1.998, 2.673, 11.004], [1.998, 4.07, 9.016], [0.02, -0.139, 13.026], [0.001, 1.317, 15.03], [1.999, 2.798, 15.125], [1.998, 4.05, 13.0], [0.013, 5.486, 9.045], [7.992, 6.913, 11.038], [1.998, 8.329, 11.008], [1.998, 9.74, 9.01], [0.02, 5.458, 13.013], [0.078, 6.898, 15.018], [1.998, 8.471, 15.121], [1.998, 9.735, 13.003], [3.983, -0.131, 9.042], [3.992, 1.279, 11.036], [5.994, 2.682, 11.008], [5.994, 4.089, 9.012], [3.976, -0.139, 13.026], [3.996, 1.317, 15.03], [5.994, 2.802, 15.107], [5.994, 4.083, 13.001], [3.984, 5.486, 9.045], [3.996, 6.913, 11.038], [5.994, 8.332, 10.993], [5.994, 9.789, 9.046], [3.977, 5.458, 13.013], [3.918, 6.898, 15.017], [5.994, 8.365, 15.001], [5.994, 9.797, 12.932], [-0.003, 0.042, 17.179], [0.006, 1.595, 19.069], [1.998, 3.001, 19.101], [1.998, 4.26, 17.021], [-0.001, 0.148, 21.051], [0.001, 1.568, 23.046], [1.998, 2.982, 23.074], [1.998, 4.406, 21.088], [0.001, 0.156, 25.043], [0.0, 1.566, 27.037], [1.998, 2.977, 27.067], [1.998, 4.393, 25.07], [-0.0, 0.175, 29.04], [0.0, 1.461, 31.112], [1.997, 2.856, 30.947], [1.998, 4.414, 29.055], [0.008, 5.66, 17.179], [-0.005, 7.245, 19.054], [1.998, 8.65, 19.067], [1.998, 9.951, 17.002], [-0.003, 5.811, 21.048], [-0.001, 7.221, 23.05], [1.998, 8.631, 23.072], [1.998, 10.04, 21.075], [0.0, 5.804, 25.043], [-0.0, 7.216, 27.037], [1.998, 8.628, 27.066], [1.998, 10.045, 25.068], [-0.0, 5.824, 29.041], [-0.002, 7.114, 31.11], [1.997, 8.507, 30.948], [1.998, 10.066, 29.056], [4.0, 0.042, 17.179], [3.991, 1.595, 19.069], [5.994, 2.998, 19.076], [5.994, 4.276, 16.995], [3.998, 0.148, 21.051], [3.995, 1.568, 23.046], [5.994, 2.98, 23.07], [5.994, 4.395, 21.076], [3.995, 0.156, 25.043], [3.995, 1.566, 27.037], [5.994, 2.977, 27.066], [5.994, 4.392, 25.067], [3.996, 0.175, 29.04], [3.995, 1.461, 31.112], [5.993, 2.856, 30.951], [5.993, 4.413, 29.057], [3.989, 5.66, 17.179], [4.001, 7.245, 19.054], [5.994, 8.668, 19.07], [5.994, 9.959, 17.003], [4.0, 5.811, 21.048], [3.998, 7.221, 23.05], [5.994, 8.633, 23.082], [5.994, 10.037, 21.087], [3.996, 5.804, 25.043], [3.996, 7.216, 27.037], [5.994, 8.629, 27.066], [5.994, 10.047, 25.072], [3.995, 5.824, 29.041], [3.996, 7.114, 31.11], [5.993, 8.508, 30.94], [5.993, 10.066, 29.052]]}, "run_times": ["r²SCAN+rVV10 relaxation of a strained layer in VASP, 2 runs (4 to 32 atoms): 121 to 1,540 s each on 16 vCPUs (AMD EPYC).", "r²SCAN and HSE06 levels of a strained layer in VASP, 2 runs (4 to 32 atoms): 413 to 1,865 s each on 16 vCPUs (AMD EPYC).", "r²SCAN levels of a strained layer, without and with spin–orbit coupling, in VASP, 2 runs (4 to 32 atoms): 45 to 905 s each on 16 vCPUs (AMD EPYC).", "r²SCAN relaxation of the superlattice in VASP (128 atoms): 4,776 s on 60 vCPUs (AMD EPYC)."]}